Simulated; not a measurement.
{"formula": "Mn2Au8Al", "space_group": "C2/m", "property": "altermagnetism and spin splitting", "method": {"name": "r²SCAN", "program": "dft", "known_error": "Its classing of a given order agreed with a second analysis for all 137 antiferromagnets in our tests, so it is as sure as the calculated order and structure."}, "notes": ["In the calculated order, spins are opposed in all of the Mn–Mn pairs at 3.05 Å and in none at 4.17 Å. The real crystal's pattern can be another.", "The values leave out spin–orbit coupling.", "The remaining notes are on the crystal's structure and ground state.", "r²SCAN can give a metal moments that are too large, or that the real one lacks, and can choose the wrong order."], "caution": "The crystal's structure or ground state is in some doubt; see the notes after the results.", "structure": {"cell": {"a": 14.484, "b": 4.169, "c": 6.403, "beta": 106.43}, "sites": [["Mn", "4i", 0.2791, 0, 0.3562], ["Au", "4i", 0.0976, 0, 0.4417], ["Au", "4i", 0.1752, 0, 0.9087], ["Au", "4i", 0.3539, 0, 0.8068], ["Au", "4i", 0.4593, 0, 0.2656], ["Al", "2a", 0, 0, 0]], "relaxed_in": "r²SCAN", "starting_structure": "a calculated one from the Alexandria database"}, "values": {"is_altermagnet": false, "largest_spin_moment_within_a_sphere_μB": 4.26}, "ground_state": {"method": "r²SCAN", "program": "dft", "energy_above_hull_meV_per_atom": 34, "magnetic_order": "antiferromagnetic"}, "notes_on_the_results": {"notes": ["It isn't an altermagnet, since a translation takes one spin's atoms to the other's, which makes the two spins' bands the same at every k-point. None of the orders that were searched is one.", "The remaining notes are on the crystal's structure and ground state.", "Against the structure on which the magnetic orders were first compared, the lowest one's relaxation strains the crystal by up to 1.4% and shifts atoms by up to 0.12 Å."]}}